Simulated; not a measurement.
{"formula": "TlCuScCl6", "space_group": "C2", "property": "band gap", "method": {"name": "HSE06, without phonons or spin–orbit coupling, but for the values that name the coupling", "program": "dft", "known_error": "In our tests on 44 magnetic insulators of 3d metals, HSE06 missed the measured gap, mostly an edge of absorption, by 0.7 eV on average, and was usually too wide."}, "notes": ["Whether the gap is direct is judged in the zone of the magnetic cell, which is twice as large as the crystal's primitive cell and folds its bands.", "That is with the moments along c, and is only an estimate, since a magnet's band edges may be other states in the two methods.", "The remaining notes are on the crystal's structure and ground state.", "r²SCAN binds monovalent Cu in halides too weakly against divalent Cu and the metal, by 0.3 to 0.5 eV for each Cu atom in our tests against measurement. So it makes the real CuCl, CuBr and CuI unstable, and halides with less Cu too stable.", "r²SCAN+rVV10 can choose the wrong magnetic order, or give one to a crystal that really has none."], "values": {"band_gap_eV": 2.32, "gap_type": "indirect", "least_direct_gap_eV": 2.39, "band_gap_with_spin_orbit_eV": 2.31, "sizes_of_the_largest_moments_within_atomic_spheres_μB": {"Cu": 0.66}}, "structure": {"cell": {"a": 6.733, "b": 10.603, "c": 6.831, "beta": 95.25}, "sites": [["Tl", "2a", 0, 0, 0], ["Cu", "2b", 0, 0.3143, 0.5], ["Sc", "2b", 0, 0.6589, 0.5], ["Cl", "4c", 0.1176, 0.4704, 0.7106], ["Cl", "4c", 0.1775, 0.7934, 0.7413], ["Cl", "4c", 0.1872, 0.1645, 0.6775]], "relaxed_in": "r²SCAN+rVV10", "starting_structure": "a calculated one from the Alexandria database"}, "ground_state": {"method": "r²SCAN+rVV10", "program": "dft", "energy_above_hull_meV_per_atom": 38, "band_gap_eV": 1.04, "band_gap_with_spin_orbit_eV": 1.02, "magnetic_order": "antiferromagnetic"}, "notes_on_the_results": {"notes": ["The gap with spin–orbit coupling is HSE06's, less the 0.01 eV that the coupling takes from the gap in r²SCAN+rVV10 on this structure."]}, "run_times": {"this_property": ["HSE06 single point with band energies (18 atoms, 18 k-points, bands at 6 k-points, spin-polarised): 1.7 min on 16 vCPUs (AMD EPYC)."]}}